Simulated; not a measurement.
{"material": "amorphous SiO₂/largely crystalline HfO₂ with an oxide layer of 75% Ag and 25% Ti", "family": "dipole layers between amorphous silica and largely crystalline hafnia", "design": {"dopant": "Ag", "codopant": "Ti", "share": 25}, "added_cations_1e14_per_cm2": {"Ag": 5.44, "Ti": 1.81}, "method": "Learned potentials made this structure. NEP89 quenched the two films, and PET-MAD relaxed them, and then, with every mass set to 25 u, melted the middle of the stack at 5000 K, held it at 3200 K for 4.5 ps, cooled it to 1400 K in 9 ps and then to 100 K, and relaxed it. r²SCAN at 500 eV (PAW, Γ point, dipole correction) then relaxed it for up to 12 steps, towards 0.12 eV/Å. Atoms tagged 0 stayed where the potentials put them, and those tagged 2 moved as one body. The undoped stacks' and crystalline oxides' values were calculated beforehand in the DFT code, with the same PAW files. A threshold shift is the vacuum step of a blank, which is the same stack with a layer of HfO₂, less this stack's.", "check_against_measurements": "This method missed its check: for six elements, differences between mean shifts were 0.32 V off, where 0.25 was allowed and predicting no change gives 0.44. That supports a large change's direction, and not its size. The other quantities are unchecked. No measured shift was compared for Ag. Measured with Ti alone, in other stacks: about +0.25 V for 1 nm of its oxide (Maeng et al., Applied Physics Letters 96, 082905, 2010).", "limits": "There is no silicon channel, gate metal or fixed charge, and the layer was put at the interface by hand. The potentials have no explicit long-range electrostatics. PET-MAD's energies favour large dipoles more than r²SCAN's do, so it probably exaggerates differences between layers. The slab's free faces can set its gap. The melt's height is fixed by an assumed volume for each oxide, which the added thickness mostly repeats.", "note": "This is one small glass. Its step scatters from glass to glass by 0.6 to 1.2 V, depending on the layer, so only the mean of many is a prediction. A state's shares are as the DFT code divides it among the atoms, and another division would give other shares.", "zero_of_the_shifts": "The blank only adds HfO₂ to HfO₂, which should shift nothing, yet its vacuum step lies 0.26 ± 0.05 V from that of the stack with no layer, for an unknown cause. So the zero of these shifts is unsure by about that much, and those from the blank were mostly more negative than the measured ones.", "threshold_shift_of_all_cells_V": {"mean": -0.882, "standard_error": 0.079, "cells": 122, "mean_from_the_stack_with_no_layer": -0.603}, "r2SCAN": {"vacuum_step_hafnia_less_silica_eV": -2.555, "slab_gap_eV": 2.066, "highest_filled_state_shares": {"Si": 0.02, "O": 0.37, "Hf": 0.0, "Ag": 0.61, "Ti": 0.0}, "lowest_empty_state_shares": {"Si": 0.01, "O": 0.25, "Hf": 0.04, "Ag": 0.07, "Ti": 0.63}, "threshold_shift_V": 0.533, "largest_force_left_eV_per_angstrom": 0.111, "dopants": {"Ag": {"effective_coordination_number": 2.8, "oxygen_bond_angstrom": 2.257, "share_of_its_oxygens_on_Si": 0.62, "share_of_its_oxygens_on_Hf": 0.46}, "Ti": {"effective_coordination_number": 3.89, "oxygen_bond_angstrom": 1.849, "share_of_its_oxygens_on_Si": 0.5, "share_of_its_oxygens_on_Hf": 0.5}}, "Si_O_Si_bridges": 43, "oxygens_on_one_Si": 10, "O_O_bonds": 0}, "structure_from_the_learned_potentials": {"cell_angstrom": [10.5, 10.5, 29.0], "elements": "Si O Si O Si O Si Si O O O Si O Si O O O Si O O O O Si O Si O O O O Si O O O O O O Si Si Si Si Si O O O O O Si O O O O O O O O O Si O O O Si Si O O O Si O Si O O Si Si O O Hf Hf O O Hf O Hf O O O O Hf Hf O Hf O Hf O O Hf O O O O O Hf O Hf O O O O Hf O O O O Hf O O Hf O O Hf Hf O O Hf O Hf Hf O Hf O O O Hf O O O Hf O O O O O O Hf Hf O Ag Ag Ag O Ag Ag O O Ti Ag Ti O O O O", "tags": "010100001111110111111101100110010010111010000111100000100001010011010010121221122121122112221112211121211111221211112211122212121221221222121222111111111111111", "positions_angstrom": [[3.743, 9.258, 7.411], [4.238, 10.441, 13.201], [0.996, 9.025, 6.569], [2.099, 3.428, 11.686], [5.669, 6.847, 7.577], [3.729, 0.395, 7.624], [1.188, 6.043, 6.25], [9.689, 3.949, 6.019], [5.806, 6.193, 15.014], [2.59, 8.609, 12.363], [7.563, 3.507, 12.473], [8.739, 0.939, 9.452], [2.441, 6.118, 11.344], [2.142, 4.678, 10.66], [6.398, 7.084, 9.002], [5.131, 4.574, 13.05], [6.624, 2.285, 16.375], [5.94, 3.255, 12.584], [0.624, 4.67, 9.959], [9.136, 9.984, 10.074], [5.301, 2.856, 11.168], [10.296, 2.752, 12.675], [3.985, 4.706, 6.371], [8.314, 1.334, 13.457], [1.404, 2.474, 12.776], [5.349, 4.508, 5.446], [6.988, 3.467, 7.279], [8.757, 1.938, 10.738], [1.862, 0.916, 12.584], [10.188, 5.199, 8.684], [9.614, 4.097, 7.646], [10.163, 9.402, 12.484], [8.946, 6.193, 8.969], [3.477, 3.138, 6.61], [0.865, 6.645, 13.305], [4.702, 2.614, 8.692], [5.038, 0.735, 14.349], [4.576, 5.435, 14.317], [5.014, 3.733, 9.816], [4.295, 1.884, 7.307], [8.761, 2.375, 12.298], [2.595, 9.152, 6.262], [4.532, 5.652, 7.622], [8.241, 4.316, 5.313], [0.747, 9.041, 8.18], [3.551, 4.476, 9.864], [2.298, 7.01, 12.678], [7.716, 6.44, 11.26], [3.834, 4.485, 15.42], [8.18, 1.117, 6.275], [0.695, 7.567, 5.903], [9.844, 1.242, 8.284], [0.072, 10.287, 6.081], [0.232, 5.026, 5.432], [1.346, 10.232, 10.336], [2.716, 5.594, 5.846], [6.854, 4.629, 6.128], [5.634, 1.477, 6.495], [7.288, 1.22, 8.686], [5.684, 2.098, 13.713], [9.772, 1.103, 6.633], [10.453, 9.462, 10.947], [5.046, 8.304, 7.074], [3.22, 8.6, 8.804], [6.387, 4.672, 9.699], [7.393, 6.036, 9.756], [6.85, 6.189, 6.638], [1.704, 8.889, 9.449], [0.929, 5.877, 7.861], [10.278, 2.436, 5.835], [2.646, 10.072, 13.092], [7.044, 1.832, 7.19], [4.056, 10.036, 17.804], [3.074, 3.121, 21.674], [5.39, 1.463, 17.694], [1.825, 6.612, 23.26], [5.929, 4.867, 23.684], [1.426, 8.594, 16.728], [3.024, 9.987, 19.613], [0.679, 4.863, 23.687], [1.826, 3.115, 23.26], [3.872, 1.343, 19.949], [8.324, 3.114, 21.675], [6.973, 8.305, 19.934], [9.255, 3.192, 17.92], [9.737, 8.363, 22.156], [7.076, 3.115, 23.261], [9.536, 4.855, 20.031], [3.003, 3.237, 19.496], [0.681, 8.363, 23.681], [4.488, 8.367, 22.156], [5.603, 10.116, 21.871], [9.503, 8.396, 20.04], [8.016, 3.272, 19.566], [4.062, 1.065, 15.636], [0.681, 1.365, 23.683], [8.323, 6.618, 21.674], [9.217, 1.331, 19.863], [1.268, 4.387, 16.548], [5.761, 8.384, 18.302], [3.122, 4.868, 23.632], [8.203, 6.639, 19.403], [0.351, 6.611, 21.871], [6.434, 2.19, 19.184], [4.379, 8.441, 20.017], [2.122, 9.822, 14.6], [8.152, 10.008, 19.568], [1.942, 5.169, 19.157], [0.354, 3.115, 21.87], [3.072, 10.114, 21.673], [1.39, 1.572, 16.481], [9.738, 4.863, 22.157], [4.263, 4.816, 20.058], [7.258, 7.282, 17.707], [2.46, 10.409, 16.453], [3.752, 2.803, 17.672], [8.373, 1.368, 23.632], [1.824, 10.113, 23.258], [0.32, 8.442, 18.387], [1.888, 8.138, 19.574], [1.109, 2.77, 18.947], [9.738, 1.366, 22.157], [5.93, 1.365, 23.686], [7.074, 6.616, 23.259], [10.326, 1.389, 17.872], [3.123, 8.365, 23.631], [3.308, 6.566, 19.548], [3.122, 1.367, 23.626], [6.616, 10.26, 18.203], [8.37, 4.866, 23.629], [4.488, 4.866, 22.157], [1.433, 10.492, 18.5], [8.373, 8.366, 23.632], [8.322, 10.117, 21.675], [0.23, 4.628, 18.286], [5.602, 3.116, 21.872], [3.073, 6.616, 21.674], [5.931, 8.368, 23.683], [9.162, 1.047, 16.118], [0.349, 10.114, 21.871], [4.314, 6.973, 17.886], [4.49, 1.365, 22.155], [7.076, 10.116, 23.262], [5.602, 6.617, 21.869], [7.025, 6.551, 13.277], [6.224, 5.092, 16.965], [9.622, 6.652, 12.116], [9.978, 6.591, 18.105], [2.931, 6.89, 16.114], [10.038, 10.315, 14.402], [1.954, 2.934, 14.228], [7.103, 4.983, 19.15], [7.633, 1.283, 15.194], [0.414, 7.676, 15.06], [2.493, 3.266, 15.91], [6.334, 10.459, 14.989], [3.468, 6.528, 13.755], [0.654, 7.992, 10.4], [9.481, 9.948, 18.05]]}, "structure_after_r2SCAN": {"cell_angstrom": [10.5, 10.5, 29.0], "elements": "Si O Si O Si O Si Si O O O Si O Si O O O Si O O O O Si O Si O O O O Si O O O O O O Si Si Si Si Si O O O O O Si O O O O O O O O O Si O O O Si Si O O O Si O Si O O Si Si O O Hf Hf O O Hf O Hf O O O O Hf Hf O Hf O Hf O O Hf O O O O O Hf O Hf O O O O Hf O O O O Hf O O Hf O O Hf Hf O O Hf O Hf Hf O Hf O O O Hf O O O Hf O O O O O O Hf Hf O Ag Ag Ag O Ag Ag O O Ti Ag Ti O O O O", "tags": "010100001111110111111101100110010010111010000111100000100001010011010010121221122121122112221112211121211111221211112211122212121221221222121222111111111111111", "positions_angstrom": [[3.743, 9.258, 7.411], [4.202, 10.534, 13.239], [0.996, 9.025, 6.569], [2.089, 3.524, 11.745], [5.669, 6.847, 7.577], [3.729, 0.395, 7.624], [1.188, 6.043, 6.25], [9.689, 3.949, 6.019], [5.773, 6.274, 15.022], [2.565, 8.689, 12.409], [7.53, 3.571, 12.456], [8.735, 0.953, 9.453], [2.435, 6.184, 11.349], [2.139, 4.735, 10.67], [6.398, 7.084, 9.002], [5.116, 4.654, 13.049], [6.564, 2.417, 16.386], [5.909, 3.33, 12.578], [0.627, 4.694, 9.967], [9.145, 10.012, 10.1], [5.263, 2.891, 11.181], [10.25, 2.815, 12.668], [3.985, 4.706, 6.371], [8.257, 1.415, 13.471], [1.358, 2.561, 12.792], [5.349, 4.508, 5.446], [6.988, 3.467, 7.279], [8.733, 1.965, 10.74], [1.832, 1.01, 12.599], [10.188, 5.199, 8.684], [9.614, 4.097, 7.646], [10.201, 9.475, 12.505], [8.946, 6.193, 8.969], [3.477, 3.138, 6.61], [0.858, 6.717, 13.33], [4.702, 2.614, 8.692], [4.986, 0.85, 14.378], [4.553, 5.517, 14.307], [5.001, 3.748, 9.808], [4.295, 1.884, 7.307], [8.718, 2.431, 12.286], [2.595, 9.152, 6.262], [4.532, 5.652, 7.622], [8.241, 4.316, 5.313], [0.747, 9.041, 8.18], [3.539, 4.495, 9.874], [2.281, 7.081, 12.679], [7.702, 6.435, 11.257], [3.778, 4.57, 15.399], [8.18, 1.117, 6.275], [0.695, 7.567, 5.903], [9.844, 1.242, 8.284], [0.072, 10.287, 6.081], [0.232, 5.026, 5.432], [1.361, 10.268, 10.325], [2.716, 5.594, 5.846], [6.854, 4.629, 6.128], [5.634, 1.477, 6.495], [7.288, 1.22, 8.686], [5.642, 2.199, 13.736], [9.772, 1.103, 6.633], [10.474, 9.506, 10.958], [5.046, 8.304, 7.074], [3.22, 8.6, 8.804], [6.38, 4.67, 9.687], [7.392, 6.035, 9.752], [6.85, 6.189, 6.638], [1.705, 8.913, 9.447], [0.929, 5.877, 7.861], [10.278, 2.436, 5.835], [2.608, 10.163, 13.113], [7.044, 1.832, 7.19], [3.959, 10.213, 17.853], [2.941, 3.31, 21.719], [5.316, 1.638, 17.706], [1.692, 6.801, 23.306], [5.795, 5.056, 23.73], [1.348, 8.761, 16.776], [2.917, 10.171, 19.65], [0.546, 5.052, 23.732], [1.693, 3.304, 23.306], [3.764, 1.526, 20.013], [8.19, 3.303, 21.72], [6.87, 8.487, 19.985], [9.168, 3.367, 17.949], [9.604, 8.552, 22.202], [6.942, 3.304, 23.306], [9.442, 5.039, 20.07], [2.914, 3.422, 19.523], [0.548, 8.552, 23.726], [4.355, 8.556, 22.201], [5.47, 10.305, 21.916], [9.401, 8.59, 20.083], [7.93, 3.458, 19.6], [3.999, 1.204, 15.655], [0.548, 1.554, 23.729], [8.189, 6.807, 21.719], [9.11, 1.517, 19.92], [1.198, 4.563, 16.574], [5.662, 8.577, 18.36], [2.989, 5.057, 23.678], [8.113, 6.825, 19.444], [0.218, 6.8, 21.916], [6.335, 2.403, 19.195], [4.274, 8.629, 20.071], [2.088, 9.955, 14.635], [8.057, 10.196, 19.61], [1.846, 5.357, 19.175], [0.22, 3.304, 21.915], [2.939, 10.303, 21.718], [1.328, 1.731, 16.545], [9.605, 5.052, 22.203], [4.148, 5.006, 20.108], [7.17, 7.483, 17.759], [2.386, 10.568, 16.472], [3.663, 2.957, 17.711], [8.24, 1.557, 23.677], [1.691, 10.302, 23.303], [0.221, 8.63, 18.414], [1.788, 8.322, 19.602], [1.01, 2.963, 18.998], [9.605, 1.554, 22.202], [5.797, 1.554, 23.731], [6.941, 6.805, 23.305], [10.251, 1.568, 17.899], [2.99, 8.554, 23.676], [3.197, 6.75, 19.585], [2.989, 1.556, 23.671], [6.521, 10.448, 18.257], [8.236, 5.055, 23.674], [4.355, 5.055, 22.202], [1.325, 10.67, 18.552], [8.24, 8.555, 23.678], [8.189, 10.306, 21.72], [0.143, 4.813, 18.3], [5.469, 3.304, 21.917], [2.94, 6.804, 21.719], [5.798, 8.557, 23.728], [9.128, 1.194, 16.111], [0.216, 10.303, 21.916], [4.211, 7.162, 17.934], [4.357, 1.554, 22.2], [6.943, 10.304, 23.307], [5.468, 6.806, 21.914], [6.992, 6.674, 13.252], [6.165, 5.295, 17.016], [9.601, 6.675, 12.136], [9.883, 6.772, 18.15], [2.863, 6.954, 16.125], [9.97, 10.395, 14.414], [1.844, 3.015, 14.273], [7.005, 5.173, 19.229], [7.58, 1.413, 15.215], [0.431, 7.81, 15.046], [2.41, 3.417, 15.928], [6.276, 10.582, 15.047], [3.458, 6.616, 13.753], [0.659, 8.034, 10.419], [9.378, 10.138, 18.093]]}, "run_times": ["melt and quench of 2 cells with the learned potential PET-MAD, 64 runs (159 atoms): 2,038 to 5,096 s each on 4 vCPUs (AMD EPYC, Intel Xeon).", "r²SCAN relaxation, 122 runs (159 atoms): 91 to 1,051 s each on 16 vCPUs (AMD EPYC, Intel Xeon).", "HSE06 single point, 4 runs (159 atoms): 439 to 852 s each on 16 vCPUs (AMD EPYC, Intel Xeon)."]}